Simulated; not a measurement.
{"formula": "TlSr2Cu2AmO7", "space_group": "Pmm2", "property": "Bader charges", "method": {"name": "r²SCAN+U (U = 3 eV on Cu), with Bader's analysis of the density", "program": "our DFT code", "known_error": "In our tests on over 100 crystals, our DFT code's and VASP's mean charges of an element differed by 0.01 e in the median, and by about 0.3 e at most, in perchlorates, where our DFT code's match a calculation with all the electrons."}, "notes": ["A Bader charge is not an oxidation state: in a salt it's usually smaller, and in an alloy it also counts how the atoms share the space.", "Our own script averages the atoms' charges, and gives any maximum of the density on a bond between two like atoms of a non-metal or metalloid to those atoms.", "The values leave out spin–orbit coupling.", "The remaining notes are on the crystal's structure and ground state.", "Nearly all the compounds of Am from which the hull is built are copies of like elements' compounds, so a missing competing phase is likelier than usual.", "A partly filled 5f shell has several states in r²SCAN, and a calculation can end in one that is up to 0.1 eV per atom above the lowest, with another gap and another ranking of the magnetic orders. In our tests against measurement, r²SCAN bound trivalent americium too weakly, by about 0.8 eV for each Am atom, and tetravalent by 0.4. So it can make americium divalent where it really isn't.", "The ground state's moments on americium are the spins alone, without the orbital moments that spin–orbit coupling brings. In trivalent americium, the usual kind, the orbital moment cancels the spin, so americium may really have no moment.", "r²SCAN puts the filled 5f levels of americium too high and the empty ones too low, so the real gap may be much wider than r²SCAN's, as it was by 1.5 to 2 eV in our tests of three dioxides.", "With spin–orbit coupling a gap in r²SCAN+U is usually too narrow, so it needn't be nearer the real one than the gap without.", "r²SCAN+U can choose the wrong magnetic order, or give one to a crystal that really has none.", "Where Cu is beyond divalent, the gap and the moments can be false: r²SCAN with a U gave both to LaCuO₃, whose films are paramagnetic metals (Wang et al., arXiv:2504.07369, 2025)."], "values": {"mean_charges_e": {"Tl": 1.36, "Sr": 1.62, "Cu": 1.09, "Am": 2.08, "O": -1.26}, "mean_basin_volumes_Å3": {"Tl": 19.2, "Sr": 16.5, "Cu": 9.5, "Am": 15.9, "O": 13.0}}, "structure": {"cell": {"a": 3.834, "b": 12.053, "c": 3.85}, "sites": [["Tl", "1a", 0, 0, 0], ["Sr", "2h", 0.5, 0.2066, 0.4436], ["Cu", "2g", 0, 0.359, 0.941], ["Am", "1d", 0.5, 0.5, 0.4412], ["O", "1c", 0.5, 0, 0.3609], ["O", "2g", 0, 0.1715, 0.9213], ["O", "2g", 0, 0.3745, 0.4408], ["O", "2h", 0.5, 0.3751, 0.9418]], "relaxed_in": "r²SCAN+U (U = 3 eV on Cu)", "starting_structure": "a guess, made by putting other elements into another crystal's structure, with its cell estimated from like compounds, by learned potentials and a fit to DFT's volumes"}, "ground_state": {"method": "r²SCAN+U", "program": "our DFT code", "energy_above_hull_meV_per_atom": 34, "magnetic_order": "antiferromagnetic"}, "run_times": {"this_property": ["Our DFT code, r²SCAN+U single point with Bader charges (26 atoms, 100 k-points, spin-polarised): 83 s on 16 vCPUs (Intel Xeon)."]}}